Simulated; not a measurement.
{"title": "A matched pair for the selective deposition of Ru: Ru(PhEt)(Et-chd), with no inhibitor, on Mo(110) and on SiO₂", "precursor": "Ru(PhEt)(Et-chd) [(1-ethyl-1,4-cyclohexadiene)(ethylbenzene)ruthenium]", "co-reactant": "H₂ [hydrogen]", "series": ["Selective deposition: Ru(PhEt)(Et-chd) [(1-ethyl-1,4-cyclohexadiene)(ethylbenzene)ruthenium], with no inhibitor, on two surfaces. The first is each member in turn, and the second is amorphous SiO₂ with 4.1 OH per nm²", "Selective deposition: each precursor, with no inhibitor, on two surfaces. The first is bare Mo(110), and the second is amorphous SiO₂ with 4.1 OH per nm²"], "method": "Plane-wave PAW DFT, on periodic slabs. Learned potentials quenched any glass and proposed the poses and paths, and r²SCAN+rVV10 refined the lowest, so it gives the structures, bond lengths and charges. The other functionals' energies are single points on those structures, with hybrids only where the slab has a gap. A lower pose or path may exist, and only a few sorts of first reaction were searched.", "known_errors": "Such calculations failed our test of whether they predict a measured selectivity. A kinetic rule, which we fixed beforehand, turned their energies into a call of growth on one surface, on the other, or with no selectivity. It was right for 22 of 50 published cases (44%), where always saying “no selectivity” is right for 25. Of the 25 selective cases it got 6 and had 3 backwards, and it called 9 of the other 25 selective. Where all the functionals agreed it was right for 19 of 38. On 24 further cases it got 11, as does that same guess. This tests the slabs, the energies and that rule together, and says nothing of any one energy's accuracy. The simpler comparisons of rates that are given here weren't tested themselves, and neither they nor the methods' agreement should be read as a forecast of whether or where a film grows. Each surface is one small, ideal patch, which is taken to stay as it is. A rate is that of the most reactive site that was found, however scarce, so a face with few such sites can seem as reactive as one with many. Steps, grain boundaries, dirt, later reactions, the precursor's decomposition in the gas and the growth of nuclei are left out, so a ratio of first steps' rates isn't a film's selectivity. This method's transition states missed our check against measurements: r²SCAN+rVV10 put 18 of 19, mostly of small molecules on silicon and metals, lower against the gas than experiments do, and was off by 0.38 eV on average (76% of their mean size, or 3.7 decades in a rate at 250 °C), and rev-vdW-DF2 by 0.30 eV (59%). A second check judged r²SCAN+rVV10's mean errors by pass marks that we fixed beforehand. Its measurements are mostly of small molecules, and its desorptions mostly of weakly bound ones, near 200 K. The 55 free-energy barriers to desorption from metals were 22% off, mostly too high, which passes, but is no better than guessing one value for all (rev-vdW-DF2 was 30% off, mostly too low, and misses). Without Au and Ag r²SCAN+rVV10's error is 32%, which would miss. The 31 on bare oxides and graphite were 18% off, which passes (rev-vdW-DF2 was 29% off, and misses). The 20 prefactors of desorption were 1.5 decades off, mostly too high, which only just passes, but is no better than guessing one value for all. The 16 free-energy barriers to a first reaction on metals were 26% off, mostly too low, which misses (rev-vdW-DF2 was 26% off, mostly too low, and misses). The 14 free-energy barriers to a layer's decomposition on metals were 51% off, mostly too high, which misses, and is no better than guessing one value for all (rev-vdW-DF2 was 50% off, and misses). The worst was four times too high, in a perfect layer that left its fragments no free site, and 3 more layers gave no value. The 10 chances that a precursor reacts at a collision were 4.2 decades off, too high in 8, which misses, and is no better than guessing one value for all (rev-vdW-DF2 was 4.0 decades off, too high in 8, and misses). About half of those references are our estimates from the dose that saturates a face, whereas the calculation is for its best site. The 12 chances that H₂ or CH₄ reacts at a collision with a metal were 1.6 decades off, too high in 12, which passes (rev-vdW-DF2 was 1.0 decades off, too high in 10, and passes). The 43 full layers' densities were 27% off, which misses. On metals the outcome was right for 42 of 43 molecules that react on heating, and 18 of 27 that leave whole, which misses. Another 5 of its slowest cases hadn't ended. No rate was checked for a precursor of Mo, Ru or Hf, on a native oxide, or for any precursor on a layer. The SiO₂ slab isn't in its lowest form. The values here count from the slab as it was prepared, unless they say otherwise.", "definitions": "Energies are electronic ones, in eV, with no zero-point term. A binding energy, a top and a reaction energy count from the surface and the molecule apart, and are negative where they lie lower. A reaction's top is its highest saddle, or what stands in for one, and its products may lie higher still. Its barrier is that top above the whole molecule's bound state, as it's given. No barrier was searched between that state and the gas or a path's start, so the desorption barrier is taken as the binding's size. A reaction's values are those of the site where its path was followed, and its product may lie lower at another. A table of the fastest reaction's rates takes each method's own fastest at each temperature. A star marks what is bound to the surface, and ·H a molecule or ligand that has taken up a hydrogen.", "rates": {"about": "Rates are by transition-state theory, from each named method's energies on r²SCAN+rVV10's structures, with a value for each temperature. The spread is the range of the methods' logarithms. rev-vdW-DF2 and optB88-vdW are close kin, so their agreement shows little. Gases are ideal, with their translation, rigid rotation, symmetry number and spin. Calculated vibrations are r²SCAN+rVV10's harmonic ones, of the whole molecule and of the surface's light atoms that it engages. A small imaginary one counts as real, and any under 50 cm⁻¹ is raised to that. Estimated vibrations come from a rule of ours, which turns a gas's rigid motions into soft vibrations and is fitted to calculated ones, so their prefactors are only typical ones. On 919 calculated states, most of them outside that fit, it misses the free energy's thermal part by 12% on average (about 13-fold in a rate at 280 °C), and by far more with bulky ligands, so it's shifted to match a like calculated state where there is one. Where H₂ meets a precursor's fragment, the estimate for a top or an added product is instead the median of the like calculated ones, which misses those by 7% on average. Every site is taken to cover 0.2 nm², to match the calculated one, to ignore its neighbours and to trap each molecule that strikes it while it's empty. Desorption follows from that by detailed balance. “At once” marks a constant over kT/h, about 10¹³ s⁻¹, where this theory fails and no spread is given. A reaction's rate is how fast an unreacted site is converted for good, if that were its only reaction. A product can fall back until its by-product leaves, or until a further step uses it up, which is assumed to take a second. Only the time that a site spends unreacted is counted, so a rate can exceed that step's. An H atom that splits off an arriving molecule on a metal is assumed not to return. The rate includes the wait for a molecule, so it can't exceed the collisions, and methods that all reach that limit may still differ on the barrier. Tunnelling, other conformers and a weakly bound molecule's free gliding are left out, so the spread isn't the whole error. These are single steps on an ideal face, and not rates of growth.", "celsius": [150, 250, 350], "pressures_Pa": {"precursor": 10, "co-reactant": 100}}, "surfaces": {"Mo(110)": {"is": "bare Mo(110)", "work_function_eV": {"r²SCAN+rVV10": 4.74}}, "SiO₂": {"is": "amorphous SiO₂ with 4.1 OH per nm²", "note": "This is one patch of 1.5 nm² of one glass, whose sites differ from each other and from other patches'. It has strained small rings, and hollows about 5 Å deep.", "its_form_here": "These are the values of another form of the surface, 0.02 eV below the prepared one in r²SCAN+rVV10, to which it relaxed once a molecule was taken off.", "slab's_band_edges_from_the_vacuum_eV": {"r²SCAN+rVV10": {"highest_filled": -7.92, "lowest_empty": -1.73}, "HSE06-D3(BJ)": {"highest_filled": -8.86, "lowest_empty": -1.54}}}}, "precursor_on_the_clean_surfaces": {"Mo(110)": {"cell": "1.12 nm², 64 atoms before the gas, 3×3 k-points and 510 eV", "doubts": ["Some of these results are doubtful; see the notes after them."], "whole_molecule": {"shortest_distances_Å": {"its Ru to the face's Mo": 2.43, "its C to the face's Mo": 2.17}, "its_most_stretched_bond": "Ru–C, by 137%", "bader_charge_of_the_bound_molecule_e": -1.72, "binding_energy_eV": {"r²SCAN+rVV10": -4.57, "rev-vdW-DF2": -4.08, "optB88-vdW": -4.03, "spread": "0.54 eV (12%)"}, "vibrations": "calculated", "desorption": {"log10_prefactor_per_second_at_250_C": 18.5, "log10_rate_constant_per_second": {"r²SCAN+rVV10": [-37.5, -26.8, -19.5], "rev-vdW-DF2": [-31.7, -22.1, -15.6], "optB88-vdW": [-31.1, -21.6, -15.2], "spread": [6.4, 5.2, 4.3]}}}, "fastest_reaction_by_r²SCAN+rVV10_at_250_C": {"equation": "Ru(PhEt)(Et-chd) → C₁₆H₂₁Ru* + H*, by C–H scission", "doubts": ["Some of these results are doubtful; see the notes after them."], "sort": "scission of one of its C–H bonds", "lengths_at_its_top_Å": {"C–H, parting": 1.61}, "bader_charge_of_the_gas's_atoms_at_its_end_e": -2.04, "barrier_eV": {"r²SCAN+rVV10": 0.43, "rev-vdW-DF2": 0.39, "optB88-vdW": 0.32, "spread": "0.11 eV (26%)"}, "reaction_energy_eV": {"r²SCAN+rVV10": -4.95, "rev-vdW-DF2": -4.44, "optB88-vdW": -4.47, "spread": "0.51 eV (10%)"}, "vibrations": "calculated", "log10_prefactor_per_second_at_250_C": 13.8, "notes_on_the_results": {"doubts": ["On its path the molecule comes near its periodic image, so the values include that contact."]}}, "log10_rate_of_the_fastest_reaction_per_site_per_second": {"r²SCAN+rVV10": [4.2, 4.1, 4.1], "rev-vdW-DF2": [4.2, 4.1, 4.1], "optB88-vdW": [4.2, 4.1, 4.1], "spread": [0.0, 0.0, 0.0]}, "notes_on_the_results": {"doubts": ["The bound molecule comes within 2.4 Å of its periodic image, so its energy includes that contact.", "The bound molecule has a bond far longer than in the gas (Ru–C, by 137%), so it's only loosely called whole. Its binding, and the barriers that count from it, are those of a molecule that has already opened or partly come apart."]}}}, "co_reactant_on_the_clean_surface": {"Mo(110)": {"cell": "1.12 nm², 64 atoms before the gas, 3×3 k-points and 510 eV", "whole_molecule": {"shortest_distances_Å": {"its H to the face's Mo": 1.88}, "its_most_stretched_bond": "H–H, by 17%", "bader_charge_of_the_bound_molecule_e": -0.17, "binding_energy_eV": {"r²SCAN+rVV10": -0.5, "rev-vdW-DF2": -0.4, "optB88-vdW": -0.35, "spread": "0.15 eV (30%)"}, "vibrations": "calculated", "desorption": {"log10_prefactor_per_second_at_250_C": 14.5, "log10_rate_constant_per_second": {"r²SCAN+rVV10": [9.2, 10.2, 10.9], "rev-vdW-DF2": [10.3, 11.1, 11.7], "optB88-vdW": [10.9, 11.6, 12.1], "spread": [1.7, 1.4, 1.2]}}}, "fastest_reaction_by_r²SCAN+rVV10_at_250_C": {"equation": "H₂ → H* + H*", "sort": "scission of its H–H bond", "lengths_at_its_top_Å": {"H–H, parting": 1.06}, "bader_charge_of_the_gas's_atoms_at_its_end_e": -0.98, "barrier_eV": {"r²SCAN+rVV10": 0.05, "rev-vdW-DF2": 0.07, "optB88-vdW": 0.08, "spread": "0.03 eV"}, "top_eV": {"r²SCAN+rVV10": -0.45, "rev-vdW-DF2": -0.34, "optB88-vdW": -0.27, "spread": "0.18 eV (40%)"}, "reaction_energy_eV": {"r²SCAN+rVV10": -1.62, "rev-vdW-DF2": -1.41, "optB88-vdW": -1.33, "spread": "0.29 eV (18%)"}, "vibrations": "calculated"}, "log10_rate_of_the_fastest_reaction_per_site_per_second": {"r²SCAN+rVV10": [6.3, 6.2, 6.2], "rev-vdW-DF2": [6.3, 6.2, 6.1], "optB88-vdW": [6.2, 6.2, 6.1], "spread": [0.1, 0.0, 0.1]}}}, "co_reactant_on_what_the_precursor_leaves_at_250_C": {"SiO₂": {"the_fragment": "It's the product of O–H* + Ru(PhEt)(Et-chd) → O–Ru(PhEt)(Et-chd·H)*. The fragment is taken as given. By r²SCAN+rVV10 at 250 °C and 10 Pa it forms at 10^3.9 s⁻¹ for each site, and falls back at 10^7.6 s⁻¹. That first reaction has doubts of its own. ·H₂ marks a ligand that has taken up two hydrogens. An atom that is called the face's may be the fragment's.", "cell": "1.45 nm², 140 atoms before the gas, 1×1 k-points and 540 eV", "whole_molecule": {"shortest_distances_Å": {"its H to the face's O": 2.64}, "bader_charge_of_the_bound_molecule_e": 0.0, "binding_energy_eV": {"r²SCAN+rVV10": -0.07, "rev-vdW-DF2": -0.08, "optB88-vdW": -0.11, "HSE06-D3(BJ)": -0.09, "ωB97M-V": -0.09, "spread": "0.04 eV"}, "vibrations": "calculated", "desorption": {"log10_rate_constant_per_second": {"r²SCAN+rVV10": ["at once", "at once", "at once"], "rev-vdW-DF2": ["at once", "at once", "at once"], "optB88-vdW": [12.9, 12.9, 13.0], "HSE06-D3(BJ)": ["at once", "at once", 13.1], "ωB97M-V": ["at once", "at once", 13.1]}}}, "fastest_reaction_by_r²SCAN+rVV10_at_250_C": {"equation": "Ru(PhEt)(Et-chd·H)* + H₂ → RuH(PhEt)(Et-chd·H)* + H*, with that H on an atom that held the fragment, and then RuC₁₆H₂₄ leaves to the gas", "doubts": ["Some of these results are doubtful; see the notes after them."], "sort": "scission of its H–H bond across the fragment's bond to the face", "lengths_at_its_top_Å": {"H–H, parting": 0.75, "H–O, forming": 2.53, "Ru–H, forming": 3.1}, "barrier_eV": {"r²SCAN+rVV10": 0.83, "rev-vdW-DF2": 0.83, "optB88-vdW": 0.8, "HSE06-D3(BJ)": 0.71, "ωB97M-V": 0.74, "spread": "0.12 eV (14%)"}, "reaction_energy_with_the_by_product_in_the_gas_eV": {"r²SCAN+rVV10": 1.11, "rev-vdW-DF2": 1.04, "optB88-vdW": 1.51, "HSE06-D3(BJ)": 1.09, "ωB97M-V": 1.23, "spread": "0.47 eV (42%)"}, "desorption_barrier_of_the_by_product_eV": {"r²SCAN+rVV10": 1.49, "rev-vdW-DF2": 1.35, "optB88-vdW": 1.76, "HSE06-D3(BJ)": 1.61, "ωB97M-V": 1.59, "spread": "0.41 eV (28%)"}, "vibrations": "calculated and estimated", "log10_prefactor_per_second_at_250_C": 12.2, "notes_on_the_results": {"doubts": ["Its saddle is very loose, or another motion's.", "Its by-product was taken away and the rest relaxed. A short scan of any bond that held it met nothing harder than the reaction itself, but no saddle was searched for, so the rate is an upper limit.", "A path with a saddle 0.68 eV lower was passed over, for its poorer product or its other stages."]}}, "log10_rate_of_the_fastest_reaction_per_site_per_second": {"r²SCAN+rVV10": [-4.1, -2.4, -1.2], "rev-vdW-DF2": [-4.1, -2.4, -1.2], "optB88-vdW": [-3.3, -1.9], "HSE06-D3(BJ)": [-1.9, -0.7, 0.1], "ωB97M-V": [-3.2, -1.7, -0.4]}, "other_reactions": [{"equation": "Ru(PhEt)(Et-chd·H)* + H₂ → RuH(PhEt)* + Et-chd·H₂", "r²SCAN+rVV10": {"reaction_energy_with_the_by_product_in_the_gas_eV": 0.34}, "notes_on_the_results": {"doubts": ["A path with a saddle 0.34 eV lower was passed over, for its poorer product or its other stages."]}}, {"equation": "Ru(PhEt)(Et-chd·H)* + H₂ → Ru(Et-chd·H)(H₂)* + PhEt", "doubts": ["Some of these results are doubtful; see the notes after them."], "r²SCAN+rVV10": {"reaction_energy_with_the_by_product_in_the_gas_eV": 1.36}, "notes_on_the_results": {"doubts": ["Its top is a constrained structure, and no saddle."]}}]}}, "comparison": {"about": "These are calculated steps on ideal slabs, and no forecast of whether or where a film grows, even where the methods agree. A rule that we built on such steps called 22 of 50 published cases of selective deposition rightly (44%), where always saying “no selectivity” gets 25. What follows comes from the same states as the rates above. The precursor's uptake is how often an empty site gains it for at least a second. Where the bound molecule stays that long, every collision is assumed to count, less any that a calculated saddle before that state turns back. Otherwise it's the collisions times the chance of its likeliest reaction that leaves its central atom there. It has a range where a product can fall back or carry that atom off, or where the whole molecule, if it ignored its neighbours, would fill most sites but leaves within a second, as the further step that uses that state up takes a second or no time. Where r²SCAN+rVV10 has a by-product leave within that second, its calculated exit is the further step, and gives no range.", "log10_of_the_precursor's_uptake_on_Mo(110)_over_that_on_SiO₂": {"r²SCAN+rVV10": ["0.0 to 4.4", "0.2 to 7.4", "0.9 to 8.5"], "rev-vdW-DF2": ["0.5 to 6.6", "1.4 to 9.2", "2.1 to 9.3"], "optB88-vdW": [0.9, "0.0 to 4.6", "0.0 to 5.8"], "spread": [5.7, 4.6, 3.5]}, "at_250_C": "By r²SCAN+rVV10, on Mo(110) the precursor binds by 4.6 eV and stays, and is assumed to be taken up at every collision, which is an upper limit, as any barrier on its way in is left out. On Mo(110) its bound state already has a bond far longer than in the gas, and so is partly reacted. On SiO₂ the precursor is taken up by reacting (O–H* + Ru(PhEt)(Et-chd) → O–Ru(PhEt)(Et-chd·H)*), at very roughly 10^-3 s⁻¹, or at very roughly 10^4 s⁻¹ if that product, which can fall back, is used up at once. On SiO₂ the top is approximate, so the rate is rough. On SiO₂ part of that reaction's way has no calculated top, so the rate may be too high. On SiO₂ that reaction may have an easier way than the one that is given, so the rate may be too low. Its calculated uptake is left undecided between the two by r²SCAN+rVV10 and optB88-vdW, but at least tenfold faster on Mo(110) by rev-vdW-DF2."}, "run_times": {"about": "Measured hours of all the calculations that this pair draws on, most of which other records share. A card is a GPU.", "programs": ["dft", "dft", "PET-MAD-S 1.6.0", "simple-dftd3 1.7"], "r²SCAN+rVV10": {"core_hours": 1287.61, "card_hours": 0.61}, "rev-vdW-DF2": {"core_hours": 33.59}, "optB88-vdW": {"core_hours": 38.38}, "HSE06-D3(BJ)": {"core_hours": 30.07, "card_hours": 0.14}, "ωB97M-V": {"core_hours": 180.86, "card_hours": 0.37}, "searches, and other runs": {"core_hours": 334.06, "card_hours": 0.25}}}